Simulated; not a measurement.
{"formula": "Bi2MnPd3O8", "space_group": "P-1", "property": "relaxed structure and formation energy", "method": {"name": "r²SCAN+U (U = 1.7 eV on Mn)", "program": "dft", "known_error": "On oxides and halides with a U in our tests, it missed measured formation enthalpies by 0.03 eV per atom and volumes by 1% on average. Its competing phases and elements may have used any of our builds. Put on one zero, their energies agreed within 0.13 meV per atom in nine of ten, but about one magnetic run in fifty ended in another state."}, "notes": ["The values with spin–orbit coupling rest on a further run, with no atom moved and the spins started along c. All the others leave it out. In our tests on four compounds of Pb, formation energies lay 0.12 eV per atom below measured enthalpies on average without the coupling, and 0.03 below with it.", "The hull is built from a list of measured and predicted phases of these elements, in the same method. Most of those were relaxed by a learned potential and then loosely by DFT, which in a few left the potential's cell as it was.", "The energies of the metals with a U, and of O₂, F₂ and Cl₂, each have a shift that is fitted to measured formation enthalpies.", "The states at the Fermi level are averaged over about 0.1 eV.", "A label such as Pd1 counts that element's sites, in the structure's order.", "Our list of phases has no other structure of this formula, so none was compared.", "r²SCAN+U can choose the wrong magnetic order, or give one to a crystal that really has none."], "caution": "Some of these results are doubtful; see the notes after them.", "structure": {"cell": {"a": 5.608, "b": 6.016, "c": 6.442, "alpha": 114.08, "beta": 96.77, "gamma": 110.76}, "sites": [["Bi", "2i", 0.3554, 0.7413, 0.6474], ["Mn", "1a", 0, 0, 0], ["Pd", "1b", 0, 0, 0.5], ["Pd", "1c", 0, 0.5, 0], ["Pd", "1e", 0.5, 0.5, 0], ["O", "2i", 0.0226, 0.3732, 0.2484], ["O", "2i", 0.1316, 0.8971, 0.2201], ["O", "2i", 0.3397, 0.3593, 0.6462], ["O", "2i", 0.364, 0.1455, 0.9947]], "relaxed_in": "r²SCAN+U (U = 1.7 eV on Mn)", "before_relaxation": {"source": "a guess, made by putting other elements into another crystal's structure, and relaxing or resizing it with learned potentials", "space_group": "P-1", "cell": {"a": 5.598, "b": 5.97, "c": 6.419, "alpha": 114.65, "beta": 96.21, "gamma": 110.87}, "sites": [["Bi", "2i", 0.3637, 0.7467, 0.6467], ["Mn", "1a", 0, 0, 0], ["Pd", "1b", 0, 0, 0.5], ["Pd", "1c", 0, 0.5, 0], ["Pd", "1e", 0.5, 0.5, 0], ["O", "2i", 0.0264, 0.3547, 0.2394], ["O", "2i", 0.1367, 0.904, 0.2202], ["O", "2i", 0.3428, 0.36, 0.6433], ["O", "2i", 0.3604, 0.1443, 0.9962]]}}, "values": {"formation_energy_eV_per_atom": -1.199, "energy_above_hull_meV_per_atom": 0, "band_gap_eV": 0.0, "states_at_fermi_level_per_eV_per_atom": 0.26, "unenhanced_sommerfeld_coefficient_mJ_per_K2_per_mol_of_atoms": 0.61, "density_g_per_cm3": 8.65, "volume_Å3_per_atom": 12.61, "magnetic_order": "ferromagnetic", "kind_of_order_is_decided_in_this_method": true, "net_moment_μB_per_formula_unit": 3.48, "formation_energy_with_spin_orbit_eV_per_atom": -1.135, "band_gap_with_spin_orbit_eV": 0.0, "states_at_fermi_level_with_spin_orbit_per_eV_per_atom": 0.26, "dimensions_of_bonding": 3, "is_polar": false, "nearest_neighbours_Å": {"Mn–O": 1.93, "Pd–O": 1.98, "Bi–O": 2.26}, "neighbours": {"Bi": "7 O at 2.26 to 2.73 Å", "Mn": "6 O (4 at 1.93 and 2 at 2.11 Å) [MnO₆ octahedron, angles 81 to 99°]", "Pd1": "4 O (2 at 1.98 and 2 at 2.05 Å) [PdO₄ square, angles 85 to 95°]", "Pd2 and Pd3": "4 O at 1.98 to 2.04 Å and 2 Pd at 2.80 Å [PdO₄ square, angles 81 to 99°]", "O1 and O4": "1 Pd at 1.98 to 2.04 Å, 1 Mn at 1.93 to 2.11 Å and 2 Bi at 2.26 to 2.52 Å", "O2": "1 Mn at 1.93 Å, 2 Pd at 1.98 and 2.00 Å and 1 Bi at 2.68 Å", "O3": "2 Pd at 2.03 and 2.05 Å (111° apart) and 2 Bi at 2.27 and 2.73 Å"}, "shortest_distances_of_other_pairs_Å": {"Mn–Pd": 3.01, "Bi–Pd": 3.2, "Bi–Mn": 3.44, "Bi–Bi": 3.67}, "lowest_mixture_of_other_formulas": [{"formula": "BiPd6O8", "space_group": "Fm-3m", "share_of_atoms": 0.402, "formation_energy_eV_per_atom": -0.798, "structure_is_by_analogy": true}, {"formula": "BiMn2O5", "space_group": "Pbam", "share_of_atoms": 0.286, "formation_energy_eV_per_atom": -1.814, "structure_is_from": "the Materials Project"}, {"formula": "Bi2PdO4", "space_group": "P4/ncc", "share_of_atoms": 0.25, "formation_energy_eV_per_atom": -1.184, "structure_is_from": "the Materials Project"}, {"formula": "BiPd2O4", "space_group": "P-1", "share_of_atoms": 0.062, "formation_energy_eV_per_atom": -0.946, "structure_is_from": "the Materials Project"}], "energy_above_that_mixture_meV_per_atom": -5}, "notes_on_the_results": {"notes": ["DFT reaches this structure both by itself and after a learned potential has taken the relaxation's first steps. No distortion of lower symmetry was looked for, except any that an order of spins or orbitals brings, so the crystal may be unstable against one.", "Through its 7 O, Bi shares edges with 3 Bi, 2 Mn and 2 Pd, and corners with 1 Mn and 6 Pd. Through its 6 O, Mn shares edges with 4 Bi and 2 Pd, and corners with 2 Bi and 4 Pd. Through its 4 O, Pd1 shares edges with 2 Bi, and corners with 2 Bi, 2 Mn and 4 Pd (Pd–O–Pd 111 to 117°). Through its 4 O, Pd2 shares edges with 2 Mn, and corners with 6 Bi and 2 Pd (Pd–O–Pd 117°). Through its 4 O, Pd3 shares edges with 2 Bi, and corners with 4 Bi, 2 Mn and 2 Pd (Pd–O–Pd 111°).", "The formation energy is relative to rhombohedral Bi, Mn's fitted energy, fcc Pd (ferromagnetic in r²SCAN, unlike the real metal; the moments lower that metal by about 10 meV per Pd atom) and O₂'s fitted energy.", "Occupations of the d shells' natural orbitals, out of 1 for each spin, with U = 1.7 eV on Mn: Mn, majority 1.00, 0.99 × 2, 0.80, 0.52 and minority 0.28, 0.20, 0.09, 0.08, 0.07.", "The electrons with a U may settle in several states, and this is the lowest that a search found in this cell.", "Its Fermi level lies about 0.4 eV below a gap of about 0.4 eV, with 1 hole between them for every 14 atoms.", "The crystal comes out as a metal with its U, which suits insulators: a U favours moments, and an order of charges or orbitals that would open a gap can be missed."]}, "run_times": {"relaxation_and_ground_state": ["The learned potential PET-OMat, first guess at the structure, which DFT may not use (14 atoms): 9 s on 4 vCPUs (Intel Xeon).", "r²SCAN+U single point, 29 runs (spin-polarised): from 9 s (14 atoms, 4×4×4 k-mesh) to 5.6 min (56 atoms, 180 k-points) on 16 vCPUs (AMD EPYC), summing to 19 min.", "r²SCAN+U single point, 2 runs (14 atoms, 36 k-points, spin-polarised, light settings): 13 to 14 s each on 4 vCPUs (AMD EPYC).", "r²SCAN+U search for the lowest filling of the orbitals, 3 runs (14 atoms, 3×3×3 k-mesh, spin-polarised, light settings): 16 to 19 s each on 4 vCPUs (AMD EPYC), summing to 54 s.", "r²SCAN+U relaxation, 3 runs (spin-polarised): from 26 s (14 atoms, 96 k-points, 7 steps) to 4.5 min (28 atoms, 360 k-points, 6 steps) on 16 vCPUs (AMD EPYC), summing to 6.0 min.", "r²SCAN+U single point with band energies, 2 runs (14 atoms, 720 k-points, spin-polarised): 43 s (bands at 30 k-points) and 86 s (bands at 604 k-points) on 16 vCPUs (AMD EPYC).", "r²SCAN+U single point with density of states (14 atoms, 5×5×5 k-mesh, 10×10×10 k-mesh for the density of states, spin-polarised): 31 s on 16 vCPUs (AMD EPYC).", "r²SCAN+U+SOC single point with density of states (14 atoms, 5×5×5 k-mesh, 10×10×10 k-mesh for the density of states): 7.8 min on 16 vCPUs (AMD EPYC).", "Together these used 9.6 vCPU-hours."]}}